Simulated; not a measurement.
{"step": "Ir(EtCp)(chd)* + O* → Ir(EtCp)* + cyclo[CH(O)CHCH2CH2CHCH]*", "abbreviations": {"EtCp": "ethylcyclopentadienyl, C7H9", "chd": "1,3-cyclohexadiene, C6H8"}, "face": "Ir(211)", "about": "Part of a network of reactions for the thermal atomic layer deposition of Ir on itself. The slab was cut from the crystal at rev-vdW-DF2's lattice (a = 3.859 Å), and is 8.5 Å thick, with its lowest 50% of atoms held. It has (111) terraces three atoms wide, between (100) steps. In rev-vdW-DF2's tests of this slab with Cl, CO and an adatom, a finer k-mesh than the energies' moved an energy of adsorption by up to 0.008 eV (0.4%), a wider cell (where the site was the same) by 0.009 eV (0.5%), and more held layers by 0.02 eV (1.2%), where the percentages are of those energies' mean size.", "method": "Plane-wave PAW DFT in our DFT code. rev-vdW-DF2 made the structures and vibrations, from starts that learned potentials proposed, and r²SCAN+rVV10, optB88-vdW and RPBE are single points on those structures. optB88-vdW is close kin to rev-vdW-DF2, so their agreement shows little, and RPBE has no dispersion, so it binds large fragments too weakly. A star marks what is adsorbed. Each fragment is alone in its cell on a clean face, where a film that grows is crowded and rough. Energies are electronic, with no zero-point energy unless they say so. The slab is Ir120, with its lowest 60 atoms held, in a cell of 1.82 nm² by 27.5 Å, with a dipole correction. Its k-mesh is 2×2 shifted for structures and 2×2 shifted for energies, which are extrapolated from a Gaussian smearing of 0.2 eV. Each energy had a search for lower electronic states. rev-vdW-DF2's also tested for a magnet, and the other methods have spin only where it found one. Wavenumbers are with the slab held still, so by the reduced mass the stretch of a bond to one of its atoms is too low, by up to about half where that atom is much the lighter. Reactants and products are each at their lowest found, and apart, from runs that aren't among those timed here. For a metal complex that any cycle doses, a whole silane, H2, O2, O3 and N2O, that is only among the forms in which it lands from the gas. Atoms count as bonded within 1.22 times the sum of their covalent radii plus 0.1 Å, and hollows of different stacking aren't told apart.", "search": "The learned potential PET-MAD began 64 scans, and refined the lowest. Another learned potential climbed from 32 copies of the lowest tops. DFT tried 2 of the lowest paths, and a lower one may exist. Moves between sites and conformers are taken to be faster than the step. One calculator jumped between all these structures, which is the likely cause of any warning on its trajectory's energy.", "known_errors": ["Against 15 barriers of small molecules on Ru, Rh, Ir and NiAl, derived from measurements (three are those of functionals that match molecular beams, one of them RPBE), the mean absolute error was 0.41 eV (46% of the mean size) in rev-vdW-DF2, 0.50 (55%) in r²SCAN+rVV10, 0.35 (39%) in optB88-vdW and 0.16 (18%) in RPBE. On average rev-vdW-DF2 put the 7 from the gas 0.56 eV (77%) too low, the 5 splittings on the surface 0.29 eV (31%) too low and the 3 recombinations 0.28 eV (22%) too high. In rev-vdW-DF2, 29 differences between them of over 0.2 eV (0.87 on average) were 58% off, and 86% had the right sign. So rev-vdW-DF2 missed our pass mark (0.2 eV and 25%, with differences under 50% off and 85% right in sign). RPBE met it. Trends between faces are barely tested. No measured case had a halogen, a precursor or a large ligand, or was on Mo or a silicide.", "In all 26 whole reactions that were checked against tabulated enthalpies (of metal halides, carbonyls and RuO₄), all four methods put the way from the gaseous precursor to the film too far uphill, by a mean 1.6 to 1.9 eV a molecule (47% to 57% of the mean size). Their spread doesn't show this error, and how it's shared among the steps is unknown.", "A random 162 steps were searched again on PET-MAD alone, about three times as hard and from another seed. In rev-vdW-DF2 its top was over 0.1 eV lower (about 14% of a typical barrier) in 24, and that much higher in 11. Only 10 of the lower ones were converged saddles that lead to the products, and those were at most 0.5 eV lower.", "As a test of the program alone, VASP made r²SCAN+rVV10 single points on the same structures for 1099 steps of smaller fragments without spin. Its barriers differed from our DFT code's by a mean 0.004 eV (0.6% of their mean size), and by at most 0.03."], "outcome": "On the lowest proposed path DFT couldn't converge this step's saddle, so the barrier is only an estimate, which may be too high or too low. The top is no stationary point: DFT relaxed it with its reacting coordinates held where PET-MAD's path was highest, and with springs on any other bond within the adsorbate that was about to part. ", "reaction_energy_eV": {"rev-vdW-DF2": -0.01, "r²SCAN+rVV10": -0.04, "optB88-vdW": -0.04, "RPBE": -0.2, "range": "0.19 eV, of values near zero (0.03 eV without RPBE)", "signs": "too near zero to tell"}, "in_rev-vdW-DF2": {"apart": {"Ir(EtCp)(chd)*": "Ir to 5 Ir; C to 1 Ir (×5)", "O*": "O to 2 Ir", "Ir(EtCp)*": "Ir to 5 Ir; C to 1 Ir (×4)", "cyclo[CH(O)CHCH2CH2CHCH]*": "O to 1 Ir; C to 1 Ir (×3)"}, "at_the_top": {"bonds_to_the_slab_Å": {"Ir1–Ir(s)": [2.69, 2.75, 2.85, 2.86, 2.86], "C9–Ir(s)": [2.15], "C14–Ir(s)": [2.22], "C16–Ir(s)": [2.25, 2.34], "C22–Ir(s)": [2.1], "O32–Ir(s)": [2.05, 2.05, 2.13]}, "own_bonds_Å": {"C2–C6": 1.53, "C6–C9": 1.53, "Ir1–C10": 2.38, "C9–C10": 1.5, "C10–C12": 1.41, "C12–C14": 1.43, "C9–C16": 1.51, "C14–C16": 1.47, "Ir1–C18": 2.14, "Ir1–C20": 2.17, "C18–C20": 1.43, "C20–C22": 1.49, "C22–C24": 1.53, "C24–C27": 1.53, "Ir1–C30": 2.43, "C18–C30": 1.41, "C27–C30": 1.5}, "bader_charge_e": -0.8, "bader_charges_e": {"Ir1": 0.21, "C2": 0.02, "C6": 0.04, "C9": -0.07, "C10": -0.14, "C12": -0.0, "C14": -0.1, "C16": -0.19, "C18": -0.08, "C20": -0.09, "C22": -0.11, "C24": 0.04, "C27": 0.06, "C30": -0.07, "O32": -0.81}, "work_function_eV": {"clean": 5.53, "with_it": 4.36}, "d_band_centre_of_the_bonded_atoms_when_clean_eV": -2.09, "largest_move_of_a_slab_atom_Å": 0.11, "wavenumbers_cm-1": "66i 27 53 61 65 89 98 110 115 132 156 174 198 212 218 231 266 290 314 326 330 376 392 437 467 494 501 507 539 576 578 704 704 748 757 769 792 802 824 835 857 867 878 903 915 946 954 963 973 989 1011 1025 1040 1045 1058 1082 1118 1135 1150 1173 1178 1208 1260 1263 1270 1280 1282 1319 1324 1342 1352 1371 1374 1400 1409 1421 1438 1441 1455 2571 2766 2837 2867 2901 2928 2932 2968 2975 2982 2994 3007 3010 3034 3081 3084 3137"}}, "notes": ["Whatever has over nine atoms other than H is in a wider cell than the rest. Each energy is taken against its own cell's clean slab."], "doubts": ["Some of these results are doubtful; see the notes after them."], "notes_on_the_results": {"doubts": ["Ir(EtCp)(chd)* has a ring that lies on the slab, and holds its Ir by only one carbon, so it's well on the way to splitting.", "Ir(EtCp)* has a ring that lies on the slab, and holds its Ir by only one carbon, so it's well on the way to splitting."]}, "run_times": ["a search for a fragment's poses with the learned potential PET-MAD (151 atoms): 2,101 s on 16 vCPUs (AMD EPYC).", "a search for a step's saddles with the learned potential PET-MAD (152 atoms): 6,371 s on 16 vCPUs (Intel Xeon).", "rev-vdW-DF2 search for a saddle and its ends in our DFT code, with the learned potential PET-MAD choosing the steps (152 atoms): 35,794 s on 16 vCPUs (Intel Xeon).", "rev-vdW-DF2 relaxation of a slab in our DFT code (120 atoms): 117 s on 16 vCPUs (AMD EPYC).", "rev-vdW-DF2 single point on a slab in our DFT code, with a search for lower electronic states, 3 runs (120 to 152 atoms): 104 to 1,879 s each on 16 vCPUs (AMD EPYC, Intel Xeon).", "r²SCAN+rVV10 single point on a slab in our DFT code, with a search for lower electronic states, 2 runs (120 to 152 atoms): 311 to 329 s each on 16 vCPUs (AMD EPYC).", "optB88-vdW single point on a slab in our DFT code, with a search for lower electronic states, 2 runs (120 to 152 atoms): 120 to 145 s each on 16 vCPUs (AMD EPYC).", "RPBE single point on a slab in our DFT code, with a search for lower electronic states, 2 runs (120 to 152 atoms): 76 to 305 s each on 16 vCPUs (AMD EPYC, Intel Xeon).", "searches for saddles and their ends with a learned potential, and not DFT (152 atoms): 63 s on one shared H100.", "rev-vdW-DF2 force constants of an adsorbate by finite differences in our DFT code, 6 runs (152 atoms): 1,864 to 5,420 s each on 16 vCPUs (AMD EPYC, Intel Xeon)."]}